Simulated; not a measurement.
{"formula": "Na2Ni3Se4", "space_group": "Fmmm", "property": "effective masses", "method": {"name": "r²SCAN without spin–orbit coupling or phonons, as the bare bands' conductivity masses, averaged over each edge's carriers at 300 K", "program": "The DFT code and BoltzTraP2 26.3.1", "known_error": "We have no test on the edges of a gap that may lie between d levels, whose masses depend strongly on the functional."}, "notes": ["A carrier's mass is the harmonic mean over directions.", "The distance to the next band is the least at one k-point, among the states within 0.1 eV of the edge.", "Coordinates of k are in the reciprocal axes of the conventional cell."], "caution": "Some of these results are doubtful; see the notes after them.", "values": {"electron_mass_mₑ": 0.59, "electron_masses_by_direction_mₑ": {"along a": 0.47, "along c": 0.5, "along b": 1.1}, "electron_density_of_states_mass_mₑ": 0.97, "effective_density_of_conduction_states_at_300_K_per_cm3": 2.4e+19, "conduction_bottom_at": "near k = (0.48, 0, 1)", "distance_to_the_next_conduction_band_eV": 1.2, "hole_mass_mₑ": 1.3, "hole_masses_by_direction_mₑ": {"along b": 0.77, "along a": 2.1, "along c": 2.2}, "hole_density_of_states_mass_mₑ": 2.2, "effective_density_of_valence_states_at_300_K_per_cm3": 8e+19, "valence_top_at": "near k = (0.5, 0, 0)", "distance_to_the_next_valence_band_eV": 0.55}, "structure": {"cell": {"a": 5.538, "b": 10.924, "c": 12.112}, "sites": [["Na", "8i", 0, 0, 0.3559], ["Ni", "4a", 0, 0, 0], ["Ni", "8e", 0.25, 0.25, 0], ["Se", "16m", 0, 0.1555, 0.1284]], "relaxed_in": "r²SCAN", "starting_structure": "a calculated one, made by putting other elements into a structure from the Materials Project or the Crystallography Open Database and relaxing it with the learned potential PET-OMat"}, "ground_state": {"method": "r²SCAN", "program": "dft", "energy_above_hull_meV_per_atom": 34, "magnetic_order": "none"}, "notes_on_the_results": {"notes": ["The gap of these bands, 0.18 eV, is well under HSE06's with spin–orbit coupling, 1.09, but HSE06 can overstate the gaps of such compounds, so either may be the nearer.", "The remaining notes are on the crystal's structure and ground state.", "In r²SCAN, a gap as narrow as this crystal's is often half the real one, or less."]}, "run_times": {"this_property": ["r²SCAN single point with band energies, 3 runs (9 atoms, 160 k-points): from 14 s (bands at 2 k-points) to 40 s (bands at 69 k-points) on 4 vCPUs (Intel Xeon), summing to 70 s.", "r²SCAN single point with band energies, 4 runs (9 atoms, 160 k-points): from 8 s to 24 s (both of those: bands at 320 k-points) on 16 vCPUs, summing to 69 s.", "BoltzTraP2, band interpolation and Boltzmann transport (9 atoms, 4 bands, 581 irreducible k-points): 19 s on 4 vCPUs (AMD EPYC).", "Together these used 24 vCPU-minutes."]}}